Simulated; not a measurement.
{"formula": "Mo2Co6P3", "space_group": "Pmmn", "property": "orbital make-up of the electronic states", "method": {"name": "r²SCAN, with Löwdin's projections of the states", "program": "our DFT code", "known_error": "In our tests on 61 crystals, our DFT code and VASP agreed within 0.05 eV on a centre and 1 point on a share nine times in ten, but another choice of orbitals often changes a share by 10 to 60% of itself, and typically moves a centre by 0.1 eV, or by 0.3 for an early metal's d and 0.7 for a metal's p."}, "notes": ["Our DFT code projects the states on free atoms' orbitals, made orthogonal by Löwdin's method, and our own script averages over energy, so counts and shares are approximate.", "A shell's centre is the mean energy of the middle 80% of its filled states, over all its element's atoms, and its marks are the means around their 10% and 90% points. Its count includes its share of the bonds, so a formally empty shell has one too.", "Energies are from the Fermi level, and states are counted down to −12 eV, or −17 for Mo 4d and P 3p. A shell may have gaps between its marks, so its centre is a mean and needn't be a level. Weight in a distant band can pull a mark far out, and the centre too.", "Densities of states are of both spins, and are converged to about 5%, except beside narrow peaks and in dips. Those at the Fermi level are averaged over about 0.1 eV, so beside a steep edge they take in its tail.", "The rest of the states lies in shells that aren't named, such as most elements' outer s, or in no orbital, as between the atoms. Most metals' empty p shells aren't projected on, so their neighbours' counts and shares take in part of that weight.", "The remaining notes are on the crystal's structure and ground state.", "r²SCAN puts the magnetic metals Cr, Fe and Co too low in energy beside many of their compounds, so one that has been made can seem unstable, most of all where that element is among its competing phases.", "r²SCAN can give a metal moments that are too large, or that the real one lacks, and can choose the wrong order."], "structure": {"origin_choice": 2, "cell": {"a": 3.502, "b": 12.662, "c": 5.676}, "sites": [["Mo", "4e", 0.25, 0.0792, 0.1163], ["Co", "2a", 0.25, 0.25, 0.7128], ["Co", "2b", 0.25, 0.75, 0.9449], ["Co", "4e", 0.25, 0.0403, 0.6233], ["Co", "4e", 0.25, 0.6512, 0.5571], ["P", "2a", 0.25, 0.25, 0.3127], ["P", "4e", 0.25, 0.6157, 0.1832]], "relaxed_in": "r²SCAN", "starting_structure": "a guess, made by putting other elements into another crystal's structure, and relaxing or resizing it with learned potentials"}, "values": {"filled_shells": {"Mo 4d": {"electrons_per_atom": 5.5, "centre_eV": -3.18, "lower_mark_eV": -7.1, "upper_mark_eV": -0.6}, "Co 3d": {"electrons_per_atom": 7.8, "centre_eV": -2.47, "lower_mark_eV": -4.9, "upper_mark_eV": -0.8}, "P 3p": {"electrons_per_atom": 3.7, "centre_eV": -5.93, "lower_mark_eV": -7.8, "upper_mark_eV": -2.7}}, "states_at_the_fermi_level_per_eV_per_atom": 0.7, "mean_states_per_eV_per_atom_in_ranges_from_the_fermi_level": {"−1.5 to 0 eV": 1.01, "−0.3 to 0 eV": 0.72, "0 to 0.3 eV": 0.79, "0 to 1.5 eV": 0.75}, "shares_at_the_fermi_level_percent": {"Co 3d": 70, "Mo 4d": 22, "P 3p": 3, "the rest": 4}, "states_at_the_fermi_level_per_eV_per_atom_of_its_element": {"Mo 4d": 0.86, "Co 3d": 0.89, "P 3p": 0.088}}, "ground_state": {"method": "r²SCAN", "program": "our DFT code", "energy_above_hull_meV_per_atom": 94, "magnetic_order": "ferromagnetic"}, "notes_on_the_results": {"notes": ["Within 1.5 eV of the Fermi level the density of states, per eV and atom and averaged over about 0.1 eV, is highest (1.56) at −1.05 eV. Within 1.5 eV of the Fermi level it is lowest (0.52) at +1.15 eV."]}, "run_times": {"this_property": ["Our DFT code, r²SCAN single point with density of states (22 atoms, 180 k-points, 1,368-point k-mesh for the density of states, spin-polarised): 4.5 min on 16 vCPUs (Intel Xeon)."]}}